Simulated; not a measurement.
{"formula": "Na2CuNbS4", "space_group": "P-42m", "property": "Bader charges", "method": {"name": "r²SCAN+rVV10, with Bader's analysis of the density", "program": "our DFT code", "known_error": "In our tests on over 100 crystals, our DFT code's and VASP's mean charges of an element differed by 0.01 e in the median, and by about 0.3 e at most, in perchlorates, where our DFT code's match a calculation with all the electrons."}, "notes": ["A Bader charge is not an oxidation state: in a salt it's usually smaller, and in an alloy it also counts how the atoms share the space.", "Our own script averages the atoms' charges, and gives any maximum of the density on a bond between two like atoms of a non-metal or metalloid to those atoms.", "The remaining notes are on the crystal's structure and ground state.", "r²SCAN+rVV10 puts Cu's and Ag's filled d levels too high, so such a compound's gap is typically 0.6 to 1.1 eV too narrow, and can close."], "structure": {"cell": {"a": 6.809, "c": 5.504}, "sites": [["Na", "2e", 0.5, 0, 0], ["Cu", "1b", 0.5, 0.5, 0.5], ["Nb", "1d", 0.5, 0.5, 0], ["S", "4n", 0.3078, 0.3078, 0.2472]], "relaxed_in": "r²SCAN+rVV10", "starting_structure": "a calculated one from the Open Quantum Materials Database"}, "values": {"mean_charges_e": {"Na": 0.87, "Cu": 0.49, "Nb": 1.83, "S": -1.02}, "mean_basin_volumes_Å3": {"Na": 11.0, "Cu": 14.1, "Nb": 14.2, "S": 37.7}}, "ground_state": {"method": "r²SCAN+rVV10", "program": "our DFT code", "energy_above_hull_meV_per_atom": 76, "magnetic_order": "none"}, "notes_on_the_results": {"notes": ["The basins leave out 21% of the cell, where the density is under 0.001 electrons per bohr³."]}, "run_times": {"this_property": ["Our DFT code, r²SCAN+rVV10 single point with Bader charges (8 atoms, 144 k-points): 31 s on 4 vCPUs (Intel Xeon)."]}}